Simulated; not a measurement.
{"formula": "Rb3NpF6", "space_group": "C2", "property": "refractive index and optical absorption", "method": {"name": "r²SCAN by independent particles, moved to HSE06's gap, without excitons, local fields, phonons or spin–orbit coupling", "program": "dft", "known_error": "We have no test on magnets, and in our tests on 54 other crystals with direct gaps over 1.2 eV, it missed the refractive index measured below the gap by 3% on average."}, "notes": ["Spin–orbit coupling, which is left out, splits a partly filled f shell, and may change the gap and this spectrum markedly.", "The onsets share the error of HSE06's gap. We have no test on such magnets, and in our tests on four magnetic dioxides of actinides HSE06 missed the measured gap by 0.3 eV on average.", "The remaining notes are on the crystal's structure and ground state.", "A partly filled 5f shell has several states in r²SCAN, and a calculation can end in one that is up to 0.1 eV per atom above the lowest, with another gap and another ranking of the magnetic orders.", "The ground state's moments on neptunium are the spins alone, without the orbital moments that spin–orbit coupling brings. The real moments on neptunium, and their order, may be quite different, or they may vanish.", "r²SCAN puts the filled 5f levels of neptunium too high and the empty ones too low, so the real gap may be much wider than r²SCAN's, as it was by 1.5 to 2 eV in our tests of three dioxides.", "With spin–orbit coupling a gap in r²SCAN is usually too narrow, so it needn't be nearer the real one than the gap without.", "r²SCAN can choose the wrong magnetic order, or give one to a crystal that really has none."], "caution": "Some of these results are doubtful; see the notes after them.", "structure": {"cell": {"a": 11.793, "b": 6.805, "c": 6.842, "beta": 126.22}, "sites": [["Rb", "2a", 0, 0, 0], ["Rb", "4c", 0.2522, 0.9775, 0.7269], ["Np", "2b", 0, 0.5052, 0.5], ["F", "4c", 0.0723, 0.2614, 0.3631], ["F", "4c", 0.0773, 0.7165, 0.3362], ["F", "4c", 0.2206, 0.5775, 0.8471]], "relaxed_in": "r²SCAN", "starting_structure": "a calculated one from the Alexandria database"}, "values": {"refractive_index_at_long_wavelengths": 1.46, "electronic_permittivity": 2.14, "refractive_index_at_589_nm": 1.48, "refractive_index_at_589_nm_by_polarisation": {"perpendicular to the ab plane": 1.47, "along b": 1.47, "along a": 1.49}, "birefringence_at_long_wavelengths": 0.018, "birefringence_at_589_nm": 0.023, "abbe_number": null, "onset_of_direct_absorption_at_1_per_μm_eV": 4.41, "onset_above_band_gap_eV": 2.0, "onset_of_direct_absorption_at_10_per_μm_eV": 4.82, "direct_absorption_at_589_nm_per_μm": 0, "efficiency_of_an_ideal_solar_cell_0.5_μm_thick_by_direct_absorption_percent": 2.3}, "ground_state": {"method": "r²SCAN", "program": "dft", "energy_above_hull_meV_per_atom": 53, "magnetic_order": "ferromagnetic", "kind_of_order_is_decided_in_this_method": false}, "notes_on_the_results": {"notes": ["Every transition is moved up by 1.29 eV, which makes the least direct gap 2.41 eV, as in HSE06. That is also its band gap.", "The transition across r²SCAN's least direct gap, at Γ, is weak: its Kane energy 2|p|²/m is 0.02 eV, as a mean over polarisations. No transition at that point up to 3.0 eV higher has a mean Kane energy of 1 eV.", "Direct absorption that is under 1 per μm, but can still matter in a thick piece, begins at the least direct gap of 2.41 eV.", "Some polarisation reaches 1 per μm at 3.51 eV, but from 4.00 to 4.35 eV none does, and only at 4.51 eV do they all. The first polarisation lies nearly perpendicular to the bc plane and the last at 54° from c, 31° apart. In between, the strongest absorption falls back to 0.45 per μm, at 3.58 eV.", "Up to 9 eV, the mean ε₂, smoothed by 0.1 eV, has a peak of 0.76 at 4.9 eV.", "The mean index rises by 0.0137 from 656 to 486 nm, for an Abbe number of 35.0, which doesn't count, since the crystal absorbs at or near those wavelengths.", "Sunlight (AM1.5G) offers 7.4 mA/cm² above the band gap of 2.41 eV, of which a film 500 nm thick on a mirror, with no reflection at its front, absorbs 1.2. With only the radiative loss of a perfect absorber with that gap, a film's efficiency would be 2.3%. That is as uncertain as the absorption near the edge.", "The shift exceeds the gap that it corrects, so the strength of the absorption near the edge is uncertain. Where that absorption is strong, the index is uncertain too, even at long wavelengths. In a magnet one shift for all transitions is crude, and those within an ion's own shell, which colour many such crystals, are missing. With Np, spin–orbit coupling could lower the edge by anything from almost nothing to about 1.2 eV, and no value from this spectrum is corrected for that. If p, d or f levels of Np form a band edge, spin–orbit coupling mixes them, which can brighten a weak or forbidden transition, though not one that parity forbids, and can shrink the spread between polarisations. r²SCAN misplaces the f levels of Np, so the transitions from or to them are unreliable.", "A weaker band lies below the main absorption, and the onset at 1 per μm may be either's.", "The remaining notes are on the crystal's structure and ground state.", "The magnetic order is undecided, since the lowest states are too close to rank with confidence."]}, "run_times": {"this_property": ["HSE06 single point with band energies, 2 runs (10 atoms, 3×3×3 k-mesh, bands at 7 k-points, spin-polarised): 6.4 to 7.2 min each on 16 vCPUs (Intel Xeon).", "PBEsol+U single point, 2 runs (10 atoms, 16 k-points, spin-polarised): 18 to 36 s each on 4 vCPUs (Intel Xeon).", "PBEsol+U search for the lowest filling of the orbitals (10 atoms, 16 k-points, spin-polarised, light settings): 61 s on 4 vCPUs (Intel Xeon).", "HSE06 single point with band energies, with its SCF unconverged (10 atoms, 3×3×3 k-mesh, bands at 7 k-points, spin-polarised): 43 s on 16 vCPUs (Intel Xeon).", "r²SCAN single point with independent-particle optics, 2 runs (10 atoms, 196 k-points, spin-polarised): 80 s (1 k-point for the optics, 27 empty bands) and 6.4 min (54 empty bands, k·p interpolation between the k-points) on 16 vCPUs (Intel Xeon).", "Together these used 6.0 vCPU-hours."]}}